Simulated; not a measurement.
{"material": "amorphous SiO₂/largely crystalline HfO₂ with an oxide layer of 75% Al and 25% La", "family": "dipole layers between amorphous silica and largely crystalline hafnia", "design": {"dopant": "Al", "codopant": "La", "share": 25}, "added_cations_1e14_per_cm2": {"Al": 5.44, "La": 1.81}, "method": "Learned potentials made this structure. NEP89 quenched the two films, and PET-MAD relaxed them, and then, with every mass set to 25 u, melted the middle of the stack at 5000 K, held it at 3200 K for 4.5 ps, cooled it to 1400 K in 9 ps and then to 100 K, and relaxed it. r²SCAN at 500 eV (PAW, Γ point, dipole correction) then relaxed it for up to 12 steps, towards 0.12 eV/Å. Atoms tagged 0 stayed where the potentials put them, and those tagged 2 moved as one body. The undoped stacks' and crystalline oxides' values were calculated beforehand in the DFT code, with the same PAW files. A threshold shift is the vacuum step of a blank, which is the same stack with a layer of HfO₂, less this stack's.", "check_against_measurements": "This method missed its check: for six elements, differences between mean shifts were 0.32 V off, where 0.25 was allowed and predicting no change gives 0.44. That supports a large change's direction, and not its size. The other quantities are unchecked. Measured with Al alone, in other stacks: +40 mV for each 10¹⁴/cm² (Suarez-Segovia et al., IEEE Electron Device Letters), and +0.12 V for 0.56 nm of its oxide (Zheng et al., IEEE Transactions on Electron Devices, 2022).", "limits": "There is no silicon channel, gate metal or fixed charge, and the layer was put at the interface by hand. The potentials have no explicit long-range electrostatics. PET-MAD's energies favour large dipoles more than r²SCAN's do, so it probably exaggerates differences between layers. The slab's free faces can set its gap. The melt's height is fixed by an assumed volume for each oxide, which the added thickness mostly repeats.", "note": "This is one small glass. Its step scatters from glass to glass by 0.6 to 1.2 V, depending on the layer, so only the mean of many is a prediction. A state's shares are as the DFT code divides it among the atoms, and another division would give other shares.", "zero_of_the_shifts": "The blank only adds HfO₂ to HfO₂, which should shift nothing, yet its vacuum step lies 0.26 ± 0.05 V from that of the stack with no layer, for an unknown cause. So the zero of these shifts is unsure by about that much, and those from the blank were mostly more negative than the measured ones. This layer's mean shift is negative from the blank and positive from the stack with no layer, so the calculation doesn't show which way it moves a threshold.", "threshold_shift_of_all_cells_V": {"mean": -0.22, "standard_error": 0.081, "cells": 126, "mean_from_the_stack_with_no_layer": 0.052}, "r2SCAN": {"vacuum_step_hafnia_less_silica_eV": -1.802, "slab_gap_eV": 4.213, "highest_filled_state_shares": {"Si": 0.0, "O": 0.96, "Hf": 0.02, "Al": 0.02, "La": 0.0}, "lowest_empty_state_shares": {"Si": 0.0, "O": 0.32, "Hf": 0.26, "Al": 0.03, "La": 0.39}, "threshold_shift_V": 0.259, "largest_force_left_eV_per_angstrom": 0.061, "dopants": {"Al": {"effective_coordination_number": 3.8, "oxygen_bond_angstrom": 1.759, "share_of_its_oxygens_on_Si": 0.28, "share_of_its_oxygens_on_Hf": 0.56}, "La": {"effective_coordination_number": 5.25, "oxygen_bond_angstrom": 2.468, "share_of_its_oxygens_on_Si": 0.17, "share_of_its_oxygens_on_Hf": 0.67}}, "Si_O_Si_bridges": 45, "oxygens_on_one_Si": 6, "O_O_bonds": 0}, "structure_from_the_learned_potentials": {"cell_angstrom": [10.5, 10.5, 28.0], "elements": "Si O Si Si Si O O O O Si O O Si O O O O O Si O O Si O O Si Si O Si O Si O O O O Si O O Si O Si O O O Si Si O Si Si Si O Si O O O Si O O O O O O O O Si O O O O O Si O O Hf O Hf O O O O O O Hf O O O Hf Hf O Hf O O Hf Hf Hf O O Hf O Hf O O Hf Hf Hf O Hf O O O Hf O O Hf Hf Hf O O O O O O Hf O O Hf O O O O O O O O O O Hf O O Hf Hf O O O O O O O Al O Al O O Al O La La O O O O Al O Al Al", "tags": "00001001110001000001110011011001110110111000011011000011100110111100100022121212221221212222211121112112212222112212212112211122222111111211111111111111111111111111", "positions_angstrom": [[8.664, 9.329, 5.995], [10.185, 8.838, 5.934], [7.684, 6.596, 5.848], [7.259, 2.282, 8.274], [8.907, 8.516, 10.919], [2.057, 10.131, 5.916], [5.978, 1.662, 7.48], [2.576, 5.401, 10.746], [3.966, 7.234, 11.91], [2.798, 2.383, 8.832], [9.453, 3.037, 5.001], [3.985, 9.291, 7.391], [4.941, 5.082, 6.021], [10.243, 0.081, 9.029], [10.035, 4.465, 7.25], [1.264, 8.725, 7.98], [8.048, 9.364, 7.515], [1.68, 3.224, 8.047], [7.469, 8.053, 8.314], [3.613, 10.129, 12.245], [3.567, 7.378, 9.303], [1.997, 10.072, 12.148], [6.226, 5.941, 5.505], [8.746, 0.332, 5.384], [5.25, 4.383, 8.964], [3.833, 6.39, 10.58], [8.416, 2.32, 7.158], [9.213, 0.781, 10.081], [4.156, 3.198, 9.091], [5.539, 1.998, 5.934], [4.389, 0.881, 5.664], [0.365, 6.149, 12.092], [8.838, 10.129, 11.182], [7.845, 1.361, 9.464], [3.386, 0.126, 6.705], [2.176, 2.0, 10.259], [0.346, 4.924, 9.667], [2.026, 5.938, 5.868], [5.717, 1.049, 11.827], [5.069, 10.079, 11.473], [6.735, 3.7, 8.887], [6.88, 1.986, 5.011], [7.811, 8.13, 5.247], [4.512, 8.522, 8.692], [0.859, 4.606, 8.164], [10.009, 1.977, 10.811], [1.022, 2.19, 11.365], [1.22, 8.806, 6.358], [1.057, 5.079, 11.124], [5.108, 5.414, 10.208], [9.922, 4.499, 5.621], [8.8, 5.603, 5.226], [1.813, 5.718, 7.469], [5.887, 7.891, 8.174], [9.657, 6.568, 13.086], [8.658, 5.347, 13.346], [7.743, 8.054, 9.9], [4.932, 5.23, 7.625], [3.539, 5.602, 5.403], [1.245, 9.236, 13.285], [1.716, 9.69, 10.567], [0.9, 5.006, 5.105], [4.855, 9.641, 9.904], [0.688, 9.281, 9.381], [10.25, 8.152, 10.074], [8.872, 7.812, 12.368], [4.967, 3.49, 5.71], [1.839, 7.519, 5.615], [1.372, 1.084, 12.481], [8.409, 1.913, 5.587], [7.998, 6.759, 7.462], [3.024, 1.074, 7.949], [6.287, 5.081, 21.473], [7.399, 3.331, 21.183], [5.06, 10.346, 18.748], [10.12, 10.329, 20.985], [3.77, 3.702, 17.107], [7.73, 1.582, 22.997], [6.095, 5.065, 19.192], [4.921, 1.578, 22.949], [10.119, 3.324, 20.981], [3.623, 10.328, 22.572], [0.912, 8.588, 19.335], [2.151, 10.328, 21.18], [7.401, 10.333, 21.183], [7.438, 8.48, 17.475], [1.036, 1.578, 21.462], [3.574, 8.648, 18.412], [1.037, 8.578, 21.465], [2.479, 8.579, 22.994], [2.478, 1.581, 22.988], [8.875, 3.328, 22.57], [1.037, 5.077, 21.463], [9.986, 3.532, 18.897], [2.106, 9.529, 16.282], [10.414, 10.191, 17.363], [6.288, 8.582, 21.471], [9.601, 1.817, 15.553], [10.087, 6.933, 18.758], [8.989, 3.84, 16.877], [4.871, 10.331, 20.989], [2.233, 4.936, 17.812], [3.602, 8.274, 16.174], [8.874, 10.331, 22.572], [7.732, 5.08, 22.999], [1.827, 10.108, 18.267], [10.173, 1.579, 22.941], [4.922, 5.08, 22.947], [2.15, 6.828, 21.181], [6.285, 1.582, 21.472], [6.05, 8.574, 19.334], [6.768, 5.053, 15.588], [3.624, 6.828, 22.573], [3.621, 3.328, 22.572], [9.405, 0.061, 19.016], [10.118, 6.827, 20.981], [4.921, 8.578, 22.944], [3.406, 0.847, 18.426], [2.478, 5.078, 22.993], [5.395, 9.609, 16.798], [0.726, 1.211, 19.329], [8.877, 6.829, 22.573], [7.731, 8.585, 22.998], [5.839, 1.612, 19.371], [4.936, 3.389, 18.77], [1.052, 4.538, 15.231], [4.87, 6.829, 20.988], [10.173, 5.077, 22.938], [4.87, 3.329, 20.989], [2.15, 3.33, 21.176], [10.173, 8.574, 22.941], [0.936, 6.502, 17.156], [8.791, 8.585, 19.032], [8.863, 5.189, 19.063], [8.731, 1.984, 18.677], [4.712, 6.847, 18.884], [3.574, 5.07, 19.287], [7.399, 6.832, 21.188], [7.899, 1.9, 16.773], [7.444, 5.218, 17.463], [4.912, 8.605, 14.592], [6.14, 6.904, 17.42], [8.709, 6.882, 17.195], [0.872, 5.151, 19.365], [6.03, 9.032, 12.254], [5.775, 6.171, 13.539], [2.71, 6.863, 14.941], [6.198, 1.803, 13.279], [1.035, 3.684, 11.951], [7.055, 5.013, 13.845], [0.937, 3.318, 17.51], [3.689, 6.391, 17.12], [10.484, 3.346, 15.966], [7.6, 0.092, 17.744], [4.407, 5.019, 15.153], [10.35, 9.685, 14.984], [7.79, 9.035, 15.529], [6.487, 3.203, 17.391], [6.53, 0.941, 14.77], [10.292, 7.141, 14.491], [1.07, 6.291, 15.349], [6.222, 3.482, 13.502], [5.187, 7.718, 13.027], [6.208, 9.734, 15.168]]}, "structure_after_r2SCAN": {"cell_angstrom": [10.5, 10.5, 28.0], "elements": "Si O Si Si Si O O O O Si O O Si O O O O O Si O O Si O O Si Si O Si O Si O O O O Si O O Si O Si O O O Si Si O Si Si Si O Si O O O Si O O O O O O O O Si O O O O O Si O O Hf O Hf O O O O O O Hf O O O Hf Hf O Hf O O Hf Hf Hf O O Hf O Hf O O Hf Hf Hf O Hf O O O Hf O O Hf Hf Hf O O O O O O Hf O O Hf O O O O O O O O O O Hf O O Hf Hf O O O O O O O Al O Al O O Al O La La O O O O Al O Al Al", "tags": "00001001110001000001110011011001110110111000011011000011100110111100100022121212221221212222211121112112212222112212212112211122222111111211111111111111111111111111", "positions_angstrom": [[8.664, 9.329, 5.995], [10.185, 8.838, 5.934], [7.684, 6.596, 5.848], [7.259, 2.282, 8.274], [8.934, 8.484, 10.916], [2.057, 10.131, 5.916], [5.978, 1.662, 7.48], [2.591, 5.294, 10.618], [3.905, 7.175, 11.812], [2.803, 2.384, 8.824], [9.453, 3.037, 5.001], [3.985, 9.291, 7.391], [4.941, 5.082, 6.021], [10.25, 0.077, 9.051], [10.035, 4.465, 7.25], [1.264, 8.725, 7.98], [8.048, 9.364, 7.515], [1.68, 3.224, 8.047], [7.469, 8.053, 8.314], [3.692, 10.029, 12.254], [3.551, 7.35, 9.229], [2.084, 9.981, 12.077], [6.226, 5.941, 5.505], [8.746, 0.332, 5.384], [5.261, 4.368, 8.946], [3.807, 6.338, 10.479], [8.416, 2.32, 7.158], [9.216, 0.764, 10.104], [4.174, 3.18, 9.083], [5.539, 1.998, 5.934], [4.389, 0.881, 5.664], [0.428, 6.093, 12.002], [8.821, 10.093, 11.187], [7.87, 1.377, 9.472], [3.386, 0.126, 6.705], [2.189, 1.975, 10.244], [0.309, 4.848, 9.664], [2.026, 5.938, 5.868], [5.854, 0.819, 11.754], [5.127, 9.897, 11.466], [6.749, 3.702, 8.878], [6.88, 1.986, 5.011], [7.811, 8.13, 5.247], [4.512, 8.522, 8.692], [0.859, 4.606, 8.164], [10.035, 1.909, 10.893], [1.071, 2.115, 11.385], [1.22, 8.806, 6.358], [1.09, 4.983, 11.076], [5.124, 5.405, 10.18], [9.922, 4.499, 5.621], [8.8, 5.603, 5.226], [1.813, 5.718, 7.469], [5.887, 7.891, 8.174], [9.686, 6.425, 12.974], [8.686, 5.19, 13.104], [7.78, 8.016, 9.892], [4.932, 5.23, 7.625], [3.539, 5.602, 5.403], [1.296, 9.052, 13.097], [1.821, 9.694, 10.48], [0.9, 5.006, 5.105], [4.865, 9.583, 9.896], [0.714, 9.286, 9.376], [10.296, 8.162, 10.098], [8.937, 7.751, 12.359], [4.967, 3.49, 5.71], [1.839, 7.519, 5.615], [1.48, 0.992, 12.468], [8.409, 1.913, 5.587], [7.998, 6.759, 7.462], [3.024, 1.074, 7.949], [6.371, 4.539, 21.211], [7.483, 2.789, 20.92], [5.143, 9.837, 18.528], [10.204, 9.787, 20.723], [3.836, 3.196, 16.807], [7.813, 1.04, 22.734], [6.161, 4.531, 18.936], [5.004, 1.037, 22.686], [10.203, 2.782, 20.718], [3.707, 9.786, 22.309], [0.999, 8.063, 19.083], [2.235, 9.786, 20.917], [7.484, 9.792, 20.921], [7.511, 7.975, 17.229], [1.119, 1.036, 21.2], [3.653, 8.133, 18.179], [1.121, 8.037, 21.202], [2.563, 8.038, 22.732], [2.562, 1.039, 22.725], [8.959, 2.787, 22.307], [1.121, 4.535, 21.2], [10.063, 3.019, 18.637], [2.201, 9.07, 16.079], [10.501, 9.707, 17.142], [6.372, 8.041, 21.209], [9.66, 1.336, 15.288], [10.151, 6.419, 18.507], [9.031, 3.343, 16.608], [4.955, 9.79, 20.726], [2.302, 4.42, 17.544], [3.664, 7.8, 15.969], [8.958, 9.789, 22.309], [7.815, 4.538, 22.736], [1.914, 9.612, 18.05], [10.257, 1.038, 22.679], [5.005, 4.538, 22.685], [2.233, 6.287, 20.918], [6.369, 1.04, 21.21], [6.132, 8.053, 19.09], [6.803, 4.698, 15.35], [3.707, 6.286, 22.31], [3.705, 2.787, 22.309], [9.468, -0.445, 18.771], [10.202, 6.286, 20.719], [5.005, 8.036, 22.682], [3.495, 0.359, 18.216], [2.562, 4.536, 22.731], [5.474, 9.146, 16.596], [0.806, 0.705, 19.09], [8.961, 6.287, 22.31], [7.815, 8.043, 22.736], [5.944, 1.095, 19.107], [4.992, 2.851, 18.49], [1.05, 4.123, 14.992], [4.954, 6.287, 20.726], [10.257, 4.535, 22.675], [4.954, 2.787, 20.727], [2.234, 2.788, 20.914], [10.257, 8.032, 22.678], [1.015, 6.018, 16.944], [8.876, 8.073, 18.779], [8.938, 4.669, 18.811], [8.809, 1.485, 18.431], [4.78, 6.318, 18.631], [3.641, 4.511, 19.024], [7.483, 6.29, 20.926], [7.95, 1.408, 16.532], [7.498, 4.724, 17.222], [4.955, 8.216, 14.425], [6.2, 6.415, 17.198], [8.773, 6.371, 16.951], [0.957, 4.609, 19.108], [6.077, 8.793, 12.19], [5.776, 5.815, 13.269], [2.763, 6.407, 14.711], [6.396, 1.486, 13.202], [1.116, 3.619, 11.959], [7.119, 4.745, 13.621], [0.993, 2.805, 17.218], [3.75, 5.878, 16.877], [10.526, 2.88, 15.697], [7.695, -0.414, 17.512], [4.438, 4.527, 14.857], [10.373, 9.378, 14.784], [7.825, 8.573, 15.292], [6.538, 2.71, 17.109], [6.654, 0.566, 14.681], [10.348, 6.849, 14.407], [1.119, 5.872, 15.138], [6.408, 3.154, 13.328], [5.234, 7.408, 12.862], [6.269, 9.321, 14.975]]}, "run_times": ["melt and quench of 2 cells with the learned potential PET-MAD, 64 runs (164 atoms): 3,128 to 5,920 s each on 4 vCPUs (AMD EPYC).", "r²SCAN relaxation, 128 runs (164 atoms): 128 to 1,549 s each on 16 vCPUs (AMD EPYC, Intel Xeon).", "HSE06 single point, 4 runs (164 atoms): 584 to 747 s each on 16 vCPUs (Intel Xeon)."]}